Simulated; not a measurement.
{"formula": "NaHg2OsO4", "space_group": "I-4m2", "property": "relaxed structure and formation energy", "method": {"name": "r²SCAN+rVV10", "program": "our DFT code"}, "notes": ["The values with spin–orbit coupling rest on a further run, with no atom moved and the spins started along c. All the others leave it out. In our tests on six compounds, our DFT code and VASP differed by 0.01 eV per atom on average in the coupling's effect on the formation energy.", "The hull is built from a list of measured and predicted phases of these elements, in the same method. Most of those were relaxed by a learned potential and then loosely by DFT, which in a few left the potential's cell as it was.", "In our tests the cohesive energies of 22 transition metals missed by 0.4 eV per atom on average, and a compound carries its elements' errors in proportion.", "A label such as Hg1 counts that element's sites, in the structure's order.", "The formation energy is relative to bcc Na, solid Hg, hcp Os and O₂ molecules.", "Our list of phases has no other structure of this formula, so none was compared.", "Its gap is called direct or indirect in the zone of the magnetic cell, which is twice as large as the crystal's primitive cell and folds its bands.", "Without a U, the gap in r²SCAN+rVV10 of a compound with moments on an open d shell can be several times too narrow.", "The magnetic orders were compared without spin–orbit coupling, which is strong on Os, and can change which is lowest.", "r²SCAN+rVV10 can choose the wrong magnetic order, or give one to a crystal that really has none."], "values": {"formation_energy_eV_per_atom": -0.869, "energy_above_hull_meV_per_atom": 168, "cohesive_energy_eV_per_atom": 3.7, "band_gap_eV": 0.22, "gap_is_direct": false, "least_direct_gap_eV": 0.25, "density_g_per_cm3": 6.28, "volume_Å3_per_atom": 22.41, "magnetic_order": "antiferromagnetic", "kind_of_order_is_decided_in_this_method": true, "net_moment_μB_per_formula_unit": 0.0, "formation_energy_with_spin_orbit_eV_per_atom": -0.847, "band_gap_with_spin_orbit_eV": 0.21, "dimensions_of_bonding": 3, "is_polar": false, "nearest_neighbours_Å": {"Os–O": 1.74, "Na–O": 2.19, "Hg–O": 3.2}, "neighbours": {"Na": "4 O at 2.19 Å [NaO₄, with angles of 100 and 131°]", "Hg1": "12 O (4 at 3.64 and 8 at 3.75 Å)", "Hg2": "4 O at 3.20 Å [HgO₄, with angles of 51 and 145°]", "Os": "4 O at 1.74 Å [OsO₄ tetrahedron, angles 104 to 112°]", "O": "1 Os at 1.74 Å, 1 Na at 2.19 Å and 4 Hg (1 at 3.20, 1 at 3.64 and 2 at 3.75 Å)"}, "shortest_distances_of_other_pairs_Å": {"Na–Hg": 3.9, "Na–Os": 3.9, "Hg–Hg": 3.9, "Hg–Os": 3.9}, "lowest_mixture_of_other_formulas": [{"formula": "NaOsO3", "space_group": "P2_1/m", "share_of_atoms": 0.625, "formation_energy_eV_per_atom": -1.479, "structure_is_from": "our own calculations"}, {"formula": "HgO", "space_group": "Pnma", "share_of_atoms": 0.25, "formation_energy_eV_per_atom": -0.448, "structure_is_from": "the Materials Project"}, {"formula": "Hg", "share_of_atoms": 0.125}], "energy_above_that_mixture_meV_per_atom": 168}, "structure": {"cell": {"a": 6.73, "c": 7.916}, "sites": [["Na", "2a", 0, 0, 0], ["Hg", "2b", 0, 0, 0.5], ["Hg", "2c", 0, 0.5, 0.25], ["Os", "2d", 0, 0.5, 0.75], ["O", "8i", 0.296, 0, 0.1153]], "relaxed_in": "r²SCAN+rVV10", "before_relaxation": {"source": "a calculated one from the Alexandria database", "space_group": "I-4m2", "cell": {"a": 6.734, "c": 9.046}, "sites": [["Na", "2a", 0, 0, 0], ["Hg", "2b", 0, 0, 0.5], ["Hg", "2c", 0, 0.5, 0.25], ["Os", "2d", 0, 0.5, 0.75], ["O", "8i", 0.2868, 0, 0.1368]]}}, "notes_on_the_results": {"notes": ["DFT reaches this structure both by itself and after a learned potential has taken the relaxation's first steps. No distortion of lower symmetry was looked for, except any that an order of spins or orbitals brings, so the crystal may be unstable against one.", "Through its 4 O, Na shares edges with 6 Hg, and corners with 4 Hg and 4 Os. Through its 12 O, Hg1 shares faces with 4 Os, edges with 6 Na and 16 Hg, and corners with 4 Hg. Through its 4 O, Hg2 shares edges with 4 Hg and 2 Os, and corners with 4 Na and 4 Hg (Hg–O–Hg 172°). Through its 4 O, Os shares faces with 4 Hg, edges with 2 Hg, and corners with 4 Na.", "Spin–orbit coupling changes the gap by at most a third, and on average narrows the direct gaps by under a third of the least one, so the bands are taken not to be inverted by it."], "on_the_method": {"known_error": "On compounds with a large volume per atom in our tests, it missed measured formation enthalpies by 0.06 eV per atom and volumes by 1.7% on average. Its competing phases and elements may have used any of our builds. Put on one zero, their energies agreed within 0.13 meV per atom in nine of ten, but about one magnetic run in fifty ended in another state."}}, "run_times": {"relaxation_and_ground_state": ["The learned potential PET-MAD, first guess at the structure, which DFT may not use (8 atoms): 10 s on 4 vCPUs (AMD EPYC).", "Our DFT code, r²SCAN+rVV10 single point, 13 runs: from 7 s (8 atoms, 5×5×5 k-mesh, light settings) to 32 s (8 atoms, 6×6×6 k-mesh, spin-polarised) on 4 vCPUs (Intel Xeon), summing to 3.6 min.", "Our DFT code, r²SCAN+rVV10 single point, 3 runs (16 atoms, 64 k-points, spin-polarised, light settings): 8 to 20 s each on 16 vCPUs (Intel Xeon), summing to 38 s.", "Our DFT code, r²SCAN+rVV10 relaxation, 7 runs (spin-polarised): from 6 s (8 atoms, 5×5×5 k-mesh, 2 steps) to 30 s (16 atoms, 54 k-points, 9 steps) on 16 vCPUs (Intel Xeon), summing to 1.8 min.", "Our DFT code, r²SCAN+rVV10 relaxation (8 atoms, 75 k-points, spin-polarised, 2 steps): 11 s on 4 vCPUs (Intel Xeon).", "Our DFT code, r²SCAN+rVV10 single point with band energies, 3 runs (16 atoms, spin-polarised): from 7 s (36 k-points, bands at 10 k-points) to 39 s (256 k-points, bands at 58 k-points) on 16 vCPUs (Intel Xeon), summing to 69 s.", "Our DFT code, r²SCAN+rVV10+SOC single point with band energies, 2 runs (16 atoms, 36 k-points): 16 s (with a search for the band edges over many further k-points) and 17 s (bands at 10 k-points) on 16 vCPUs.", "Together these used 81 vCPU-minutes."]}}